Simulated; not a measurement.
{"formula": "TmMn6Ga2Sn4", "space_group": "P6/mmm", "property": "Mössbauer parameters", "of": {"nucleus": "119Sn"}, "method": {"name": "r²SCAN", "program": "our DFT code", "known_error": "In our tests its isomer shifts missed 27 measured ones by 0.12 mm/s on average, and its splittings were typically a quarter off, and too large for tin(II)."}, "notes": ["The parameters are for atoms at rest. Velocities are for the γ ray of 23.87 keV. The splitting has the sign of eQVzz, for the excited level's tabulated quadrupole moment Q of −132 mb (Stone, IAEA, INDC(NDS)-0833, 2021). A site's number counts its element's sites in the structure's order.", "The hyperfine field rests on the calculated magnetic order, leaves out its orbital and dipolar parts, and isn't given as a value. At Sb in Pd₂MnSb it was 15% too large (Phys. Rev. C 13, OSTI 7362589).", "The isomer shift is against CaSnO₃ or SnO₂, from the density at the nucleus by a straight line that is fitted to the measured shifts of 27 sites. How well it ranks similar crystals hasn't been tested. Any hyperfine field from the 4f moments of Tm is left out.", "Spin–orbit coupling is left out, which can move the gradients at and beside Sn. In our tests it moved some heavy elements' by next to nothing, and Bi's in Bi₂Se₃ by over half.", "The gradients are those of the magnetic state, whose order, uneven filling of the orbitals or slight distortion can give a site a gradient or an asymmetry that the structure's symmetry forbids.", "Where the asymmetry is near 1, the signs and Vzz's axis say little.", "A range runs over a site's atoms, which the magnetic state makes differ.", "The remaining notes are on the crystal's structure and ground state.", "Tm is calculated as trivalent, with its 4f electrons held in the core, so their moment and levels are left out. Its PAW file is pslibrary's, regenerated with an added f projector that was set by agreement with VASP.", "r²SCAN puts grey tin, the reference for Sn, about 0.1 eV per atom too far below white tin, the metal (against the real difference in Mehl et al., arXiv:2010.07168). So a metal's formation energy can be about 0.1 eV too high for each Sn atom, as our fit to measured intermetallics also finds, with a wide scatter. That changes its energy above the hull only where elemental Sn is a competing phase.", "r²SCAN can give a metal moments that are too large, or that the real one lacks, and can choose the wrong order.", "r²SCAN's large moments on Mn made several metals' volumes over 5% too large in our tests."], "caution": "The crystal's structure or ground state is in some doubt; see the notes after the results.", "structure": {"cell": {"a": 5.526, "c": 8.846}, "sites": [["Tm", "1a", 0, 0, 0], ["Mn", "6i", 0.5, 0, 0.2324], ["Ga", "2c", "1/3", "2/3", 0], ["Sn", "2d", "1/3", "2/3", 0.5], ["Sn", "2e", 0, 0, 0.3356]], "relaxed_in": "r²SCAN", "starting_structure": "a calculated one from the Materials Project"}, "values": {"sites": {"Sn1": {"isomer_shift_mm_per_s": {"from": 2.04, "to": 2.07}, "quadrupole_splitting_mm_per_s": {"from": 1.56, "to": 1.6}, "Vzz_1e21_V_per_m2": {"from": -19.3, "to": -18.6}, "asymmetry": {"from": 0.17, "to": 0.26}, "Vzz_axis": "along c", "contact_hyperfine_field_T": null}, "Sn2": {"isomer_shift_mm_per_s": 1.92, "quadrupole_splitting_mm_per_s": -0.38, "Vzz_1e21_V_per_m2": 4.06, "asymmetry": 0.9, "Vzz_axis": "at 33° to its shortest bond (to Mn)", "contact_hyperfine_field_T": null}}, "mean_isomer_shift_mm_per_s": 1.98}, "ground_state": {"method": "r²SCAN", "program": "our DFT code", "energy_above_hull_meV_per_atom": 7, "magnetic_order_without_4f_moments": "antiferromagnetic"}, "notes_on_the_results": {"notes": ["At Sn1 the calculation gives a contact hyperfine field of size 15.1 to 16.7 T.", "At Sn2 the calculation gives a contact hyperfine field of size 5.3 T.", "By Löwdin's projections, Sn1's valence shell holds 1.55 s and 2.96 p electrons, of which the p orbital along the axis of Vzz holds 1.21 electrons, and the two across it 0.87 each on average; Sn2's valence shell holds 1.48 s and 3.02 p electrons, of which the p orbital along the axis of Vzz holds 1.00 electrons, and the two across it 1.01 each on average. These counts move charge from anions to cations, so they compare only between sites with like neighbours, and to about 0.03 electron. In our tests such counts followed large changes of a gradient, but not always those of about 10%. In a few test crystals an s electron was worth about +3.6 mm/s of shift, and a p electron −0.4.", "The remaining notes are on the crystal's structure and ground state.", "In its magnetic order, a distortion strains the crystal by up to 0.9% and shifts atoms by up to 0.05 Å, which is averaged out in the structure that is given."]}, "run_times": {"this_property": ["Our DFT code, r²SCAN single point with electric field gradients, 2 runs (26 atoms, spin-polarised): 2.8 min (128 k-points) and 4.4 min (224 k-points) on 16 vCPUs (AMD EPYC).", "Our DFT code, r²SCAN single point (26 atoms, 300 k-points, spin-polarised): 6.3 min on 16 vCPUs (AMD EPYC).", "Together these used 3.6 vCPU-hours."]}}